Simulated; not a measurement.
{"formula": "Ta3MoSeS7", "space_group": "R3m", "property": "plasma frequency and Fermi velocity", "method": {"name": "r²SCAN+rVV10", "program": "The DFT code and BoltzTraP2 26.3.1", "known_error": "In our tests on 28 metals, its plasma frequencies missed the measured ones by 13% in the median and were mostly too high, most of all in the magnets Fe and FeSn, at 1.7 and 2.6 times the measured."}, "notes": ["BoltzTraP2 interpolated the bands from 256 irreducible k-points. The sums over the Fermi surface are at 300 K, without spin–orbit coupling. The plasma frequency is Drude's, unscreened. All electrons are taken to have one mean free path λ, which isn't calculated. Correlations that make electrons heavier are left out.", "These are the figures of the magnetic order that is given, and can change much with that order."], "caution": "The crystal's structure or ground state is in some doubt; see the notes after the results.", "structure": {"cell": {"a": 3.307, "c": 74.14}, "sites": [["Ta", "3a", 0, 0, 0], ["Ta", "3a", 0, 0, 0.2502], ["Ta", "3a", 0, 0, 0.5005], ["Mo", "3a", 0, 0, 0.7482], ["Se", "3a", 0, 0, 0.4373], ["S", "3a", 0, 0, 0.146], ["S", "3a", 0, 0, 0.1881], ["S", "3a", 0, 0, 0.3947], ["S", "3a", 0, 0, 0.6456], ["S", "3a", 0, 0, 0.6877], ["S", "3a", 0, 0, 0.8958], ["S", "3a", 0, 0, 0.9379]], "relaxed_in": "r²SCAN+rVV10", "starting_structure": "a calculated one, made by putting other elements into a structure from the Materials Project or the Crystallography Open Database and relaxing it with the learned potential PET-OMat"}, "values": {"plasma_frequency_eV": 2.11, "rms_fermi_velocity_1e5_m_per_s": 2.64, "resistivity_times_mean_free_path_1e-16_ohm_m2": 32.5, "lowest_plasma_frequency_eV": 0.42, "highest_plasma_frequency_eV": 2.56, "resistivity_times_mean_free_path_along_best_axis_1e-16_ohm_m2": 22.1, "resistivity_times_mean_free_path_along_worst_axis_1e-16_ohm_m2": 600, "spin_polarisation_of_current_percent": 14}, "ground_state": {"method": "r²SCAN+rVV10", "program": "dft", "energy_above_hull_meV_per_atom": 6, "magnetic_order": "ferromagnetic", "kind_of_order_is_decided_in_this_method": false}, "notes_on_the_results": {"notes": ["The plasma frequency is 2.56 eV in the ab plane and 0.42 along c, with a root mean square of 2.11.", "The resistivity times λ is 22.1 × 10⁻¹⁶ Ω m² in the ab plane and 600 along c, with a harmonic mean of 32.5.", "The mean plasma frequency is 1.59 eV for the majority spin and 1.38 eV for the minority spin, which add in squares. In these sums the two spins have 0.11 and 0.36 states per eV and atom, with root-mean-square velocities of 4.08 and 1.99 × 10⁵ m/s. With one relaxation time, the current's spin polarisation is 14%, in favour of the majority spin.", "The remaining notes are on the crystal's structure and ground state.", "The crystal's relaxation moved far from the starting structure.", "The magnetic order is undecided, since the lowest states are too close to rank with confidence. DFT often gives a metal weak moments that the real one lacks, so this one's may not be real."]}, "run_times": {"this_property": ["r²SCAN+rVV10 single point with band energies, 5 runs (12 atoms, 512 k-points, spin-polarised): from 34 s (bands at 44 k-points) to 82 s (bands at 320 k-points) on 16 vCPUs (AMD EPYC), summing to 4.9 min.", "BoltzTraP2, band interpolation and Boltzmann transport, 3 runs (12 atoms, 8 bands): from 3 s (44 irreducible k-points) to 7 s (256 irreducible k-points) on 4 vCPUs (AMD EPYC), summing to 15 s.", "Together these used 79 vCPU-minutes."]}}